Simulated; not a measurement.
{"formula": "HgCd3Se4", "space_group": "Pmn2_1", "property": "point defect", "of": {"defect": "F on Se's site", "site": ["Se", "4b", 0.2485, 0.6658, 0.626]}, "method": {"name": "HSE06 supercell at one k-point, with the atoms held where r²SCAN+rVV10 left them after a search in PBEsol, and corrected for its size", "program": "VASP 6.6.1, with our DFT code for the band gap and the permittivities, and pydefect 0.10.1 for the correction"}, "notes": ["Charges from +1 to −1 were calculated, in a supercell of 48 atoms whose images lie 10.3 Å apart. There, at one mean-value k-point, away from Γ, VASP relaxed 14 defect structures with PBEsol, and then, with r²SCAN+rVV10, the best at each charge that the defect held. A relaxation stops, often at its first step in the second functional, once it is predicted to gain under 4 meV more in the first or 8 meV in the second, and that gain is counted. One that runs out of steps may have up to 50 meV left. The size correction (after Kumagai and Oba) uses a static permittivity of 11.6 to 12.4 by axis. Of three sites it is on the one that is lowest at a charge of +1, by 0.02 and 0.03 eV in PBEsol. Its other charges were started only there, and on another site its levels may differ.", "Only the nearest neighbours are listed, so longer bonds may be left out.", "A shallow level's depth isn't the hybrid's own, since the model takes its mass and permittivity from the study in r²SCAN.", "The remaining notes are on the crystal's structure and ground state.", "Without spin–orbit coupling, a narrow gap in r²SCAN+rVV10 of a compound of Sb, Te, Hg or Tl can be too wide as well as too narrow.", "With spin–orbit coupling a gap in r²SCAN+rVV10 is usually too narrow, so it needn't be nearer the real one than the gap without."], "caution": "Some of these results are doubtful; see the notes after them.", "structure": {"cell": {"a": 8.643, "b": 7.488, "c": 7.061}, "sites": [["Hg", "2a", 0, 0.1661, 0], ["Cd", "2a", 0, 0.8335, 0.5008], ["Cd", "4b", 0.25, 0.6665, 0.0006], ["Se", "2a", 0, 0.1665, 0.6222], ["Se", "2a", 0, 0.8311, 0.1261], ["Se", "4b", 0.2485, 0.6658, 0.626]], "relaxed_in": "r²SCAN+rVV10", "starting_structure": "a calculated one from the Alexandria database"}, "values": {"host_band_gap_eV": 1.14, "stable_charges": [1, 0], "transition_levels": [{"charges": "+1/0", "above_valence_band_eV": 1.14, "below_conduction_band_eV": 0.0, "kind": "shallow donor"}]}, "ground_state": {"method": "r²SCAN+rVV10", "program": "our DFT code", "energy_above_hull_meV_per_atom": 11, "magnetic_order": "none"}, "notes_on_the_results": {"notes": ["VASP then ran HSE06 on three of the defect's structures and on the perfect cell, with the atoms held. Those are the states that were stable in r²SCAN or might become so, and the hybrid hasn't tested any other charge. The valence-band top is the perfect cell's highest level, moved by r²SCAN's step from its k-point to the true top, and the gap of 1.1 eV is HSE06's by our DFT code. These values leave out spin–orbit coupling, which narrows the ground state's gap by 0.11 eV.", "As the Fermi level rises through the gap, the defect's charge goes from +1 to 0. (+1/0) is shallow: no deeper state of its electron was found, and a hydrogen-like model with a calculated band mass of 0.089 free-electron masses binds it by under 0.01 eV. No negative state was found to be stable in the gap (though the crossing (+1/−1) lies only 0.30 eV inside the conduction band).", "Counting from the valence-band top, the study from r²SCAN+rVV10's energies, in the same gap, has (+1/0) shallow, under 0.01 eV from the conduction-band bottom by a hydrogen-like model; (0/−1) at 1.13 eV.", "At a charge of +1, it has 3 Cd at 2.34 to 2.37 Å, where Se had 3 Cd at 2.64 Å and 1 Hg at 2.66 Å (of which 1 Hg is now 3.88 Å away), and lies 0.6 Å off the site.", "Another form of this crystal is 1 meV per atom lower, so this one may be unstable to a distortion that this supercell can't hold.", "The remaining notes are on the crystal's structure and ground state.", "The ground state's band edges weren't searched for again with spin–orbit coupling, so its gap with that may be too wide."], "on_the_method": {"known_error": "Twenty donors' levels were 0.13 eV from measured ones on average, but the eight deeper than 0.1 eV were 0.3 off and the worst 1.2."}}, "run_times": {"this_property": ["Our DFT code, r²SCAN single point, 2 runs (16 atoms): 14 s (24 k-points) and 29 s (96 k-points) on 4 vCPUs (AMD EPYC).", "Our DFT code, r²SCAN single point with band energies (16 atoms, 54 k-points, bands at 90 k-points): 44 s on 16 vCPUs (AMD EPYC).", "Our DFT code, r²SCAN single point with band energies (16 atoms, 54 k-points, bands at 4 k-points): 20 s on 4 vCPUs (AMD EPYC).", "Our DFT code, HSE06 single point (16 atoms, 36 k-points): 2.6 min on 32 vCPUs (AMD EPYC).", "Our DFT code, r²SCAN single point with band energies (16 atoms, 54 k-points, bands at 4 k-points): 40 s on 4 vCPUs (AMD EPYC).", "Our DFT code, r²SCAN DFPT Γ-point phonons, permittivity and Born charges with their ground state (16 atoms, 96 k-points, further k-points of its own for the field's response): 5.3 min on 16 vCPUs (AMD EPYC).", "pydefect, finite-size charge corrections, 15 runs: 2 to 3 s each on 4 vCPUs (AMD EPYC), summing to 33 s.", "Its runs, timed or not, include those on the perfect crystal, and the semilocal search for the defect's structures."]}}